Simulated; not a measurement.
{"material": "amorphous Sn₄₅In₃₅Zr₁₄Ge₆ oxide", "nominal_atomic_percent": {"Ge": 2.12, "In": 12.39, "O": 64.6, "Sn": 15.93, "Zr": 4.96}, "how_its_cells_were_made": "The learned potential PET-MAD-S 1.6 cooled 6 melts of about 98 atoms (starting temperature 3300 to 3800 K) at 72 to 84 K/ps, with its pressure corrected to DFT's, to 45% of their starting temperature, and then to 300 K in a few ps. VASP, in r²SCAN+rVV10 without spin, then relaxed each glass's atoms and volume at 0 K. Springs kept the hot anions from pairing. So fast a quench leaves more disorder than a real glass has, and the composition may really crystallise or unmix.", "cell": "Number 1 of 6. One cell's values scatter about the glass's.", "atoms_in_the_cell": {"Ge": 2, "In": 12, "O": 64, "Sn": 16, "Zr": 5}, "structure": {"method": "A learned potential's quench, last relaxed in r²SCAN+rVV10 by our DFT code.", "cubic_cell_side_angstrom": 10.86, "positions_angstrom": {"Ge": [[5.08, 8.19, 3.14], [8.68, 0.63, 1.48]], "In": [[8.61, 9.27, 3.67], [1.69, 2.63, 7.14], [10.36, 7.92, 1.38], [10.71, 7.89, 8.79], [6.85, 8.44, 0.59], [7.68, 6.0, 2.62], [10.44, 7.12, 5.14], [2.21, 5.16, 9.88], [5.86, 0.82, 10.51], [2.55, 1.99, 10.77], [5.15, 2.04, 7.65], [4.5, 4.5, 4.59]], "O": [[5.28, 3.25, 2.52], [3.1, 6.05, 0.83], [2.98, 10.54, 2.94], [3.69, 5.76, 6.12], [6.18, 4.44, 9.06], [9.03, 4.32, 10.26], [3.56, 3.43, 7.73], [10.39, 9.76, 2.52], [2.26, 9.07, 5.08], [9.56, 1.1, 6.07], [7.58, 9.12, 5.44], [0.34, 5.99, 1.77], [6.37, 6.18, 6.88], [9.66, 0.55, 8.55], [2.95, 4.64, 3.07], [5.98, 8.99, 7.4], [8.68, 6.36, 5.86], [8.77, 1.18, 3.19], [1.42, 6.52, 4.44], [3.53, 2.5, 4.61], [8.38, 4.08, 2.09], [0.9, 9.69, 8.41], [6.52, 5.06, 4.14], [0.73, 3.31, 5.36], [5.02, 9.48, 4.26], [0.81, 1.08, 3.93], [4.07, 6.84, 3.54], [1.46, 1.36, 9.07], [1.62, 0.09, 0.5], [6.14, 5.55, 0.98], [6.78, 7.88, 2.83], [1.02, 3.63, 0.14], [9.35, 7.29, 3.28], [8.76, 6.45, 8.6], [4.45, 0.55, 1.1], [3.81, 6.36, 8.93], [9.33, 8.88, 7.52], [4.06, 1.0, 9.25], [5.75, 3.72, 6.33], [3.77, 3.69, 10.49], [3.38, 8.62, 7.45], [6.51, 7.33, 9.47], [8.8, 3.8, 7.37], [8.37, 6.89, 0.68], [8.3, 3.22, 4.74], [10.24, 9.05, 10.51], [3.26, 9.25, 9.91], [0.35, 6.19, 9.84], [1.76, 8.4, 1.98], [6.92, 1.09, 6.55], [10.82, 3.33, 2.88], [9.89, 1.23, 0.42], [6.04, 1.14, 3.9], [2.77, 2.29, 2.0], [0.96, 4.22, 8.22], [10.47, 9.36, 5.09], [6.03, 9.69, 10.06], [6.84, 1.81, 9.03], [4.73, 8.58, 1.45], [1.5, 0.57, 6.64], [4.28, 0.34, 6.7], [0.71, 7.07, 6.97], [8.0, 9.88, 1.64], [7.22, 1.62, 1.17]], "Sn": [[7.37, 5.59, 10.13], [10.05, 2.19, 4.48], [1.19, 9.97, 3.69], [7.51, 4.73, 5.92], [7.19, 2.67, 3.03], [4.77, 8.28, 8.97], [10.05, 4.91, 8.62], [3.14, 9.75, 1.01], [10.57, 10.4, 6.84], [1.81, 2.95, 3.61], [0.12, 0.05, 10.04], [4.41, 4.57, 1.26], [2.51, 7.39, 6.06], [2.2, 6.51, 2.59], [4.25, 1.29, 3.0], [4.82, 5.09, 7.74]], "Zr": [[10.34, 4.27, 1.14], [8.33, 1.8, 7.73], [2.84, 10.6, 8.05], [5.92, 10.35, 5.78], [7.64, 7.8, 7.18]]}}, "density": {"method": "The volume that VASP's r²SCAN+rVV10 gave after the learned potential's quench.", "known_error": "It was 4% from the measured density (root mean square) in 45 oxide glasses and dense films.", "g_per_cm3": 6.36}, "thermal_conductivity": {"method": "Calculated by the harmonic theory of Allen and Feldman, in r²SCAN+rVV10 without spin, by our plane-wave PAW DFT code. That relaxed the cell's atoms again at its volume, to 0.003 eV/Å, and found its force constants by perturbation theory, at 500 eV and Γ. They were interpolated to 4×4×4 wavevectors, with the long-ranged forces of the Born charges. A mode's diffusivity sums its couplings to the others by the heat flux, and we gave that sum's delta function a Gaussian's standard deviation of 1.1 meV, which is four spacings of the lower half of the modes. The modes have Bose–Einstein statistics, and the structure is frozen at every temperature. Anharmonicity, the long free paths of sound waves, any electrons' heat and a film's interfaces are left out.", "known_error": "It usually reads low, and it failed its check on films. For about 55 bulk oxide glasses at room temperature, it gave a median 0.8 of the measured value, and 0.65 to 1.1 for eight in ten. About a quarter of those were measured as diffusivities, which we multiplied by our own heat capacities. For 19 oxide and nitride films the median was 0.8 too, but that range was 0.5 to 1.6, and it predicted the changes between one laboratory's films no better than assuming none. In–Zn and In–Ga–Zn oxides read 0.45 to 0.75, and no oxide of Hf or Zr could be checked. Other temperatures are nearly unchecked, and the cold values can be much lower still, as Si₃N₄'s was at 100 K.", "at_300_k_w_per_m_k": 0.839, "along_x_y_and_z_at_300_k_w_per_m_k": [0.9, 0.787, 0.829], "by_temperature_w_per_m_k": {"100 K": 0.451, "150 K": 0.607, "200 K": 0.714, "250 K": 0.787, "300 K": 0.839, "400 K": 0.901, "500 K": 0.935, "600 K": 0.955}}, "dielectric_response": {"method": "Perturbation theory in r²SCAN+rVV10 by our DFT code, on a shifted 2×2×2 mesh, with the ions' part from the harmonic modes at Γ. One soft mode can dominate that part in a cell.", "known_error": "These weren't themselves checked against measurements. In 356 oxide cells both constants were a median 2% above those of a method in VASP, whose static constant erred by about 25% against measured oxides. That one was 1.6 to 1.8 times too high for five of nine films with much La or Zr, and only 0.4 to 0.6 of the four highest measured constants, those of Nb₂O₅, SrTa₂O₆, LaLuO₃ and a bismuth borate.", "electronic_dielectric_constant": 4.27, "static_dielectric_constant": 15.4, "mean_born_charges_e": {"Ge": 3.46, "In": 3.37, "O": -2.17, "Sn": 4.12, "Zr": 5.05}}, "run_times": ["r²SCAN+rVV10 relaxation, perturbation theory with a field and Allen–Feldman sums in our DFT code (99 atoms): 563 s on 16 vCPUs (AMD EPYC)."]}